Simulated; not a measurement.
{"formula": "CdO", "space_group": "F-43m", "property": "band gap", "method": {"name": "HSE06, without phonons or spin–orbit coupling, but for the values that name the coupling", "program": "dft", "known_error": "In our tests on 31 oxides and halides of Zn, Cd, Ga, In, Ge, Sn or Sb, HSE06's gap was nearly always narrower than the measured one, by 0.55 eV on average."}, "notes": ["The change that spin–orbit coupling makes to the gap is from HSE06 made self-consistent with it."], "values": {"band_gap_eV": 0.99, "gap_type": "direct", "valence_top_at": "Γ", "conduction_bottom_at": "Γ", "least_direct_gap_eV": 0.99, "band_gap_with_spin_orbit_eV": 0.97, "least_direct_gap_with_spin_orbit_eV": 0.97}, "measured": ["Measured on CdO (Fm-3m): optical gap 2.1 eV (mostly optical data, may exceed electronic gap).", "Measured on CdO (Fm-3m): optical gap 2.1 eV (mostly optical values, may exceed electronic gap).", "Measured on CdO (phase not stated): optical gap 2.1 eV (table mostly from optical gaps).", "Measured on CdO (cubic, Fm-3m): smallest direct gap 2.27 eV.", "Measured on CdO (Fm-3m): smallest direct gap 2.2 eV.", "Measured on CdO (rock salt, Fm-3m): smallest direct gap 2.3 eV."], "structure": {"cell": {"a": 5.072}, "sites": [["Cd", "4a", 0, 0, 0], ["O", "4c", 0.25, 0.25, 0.25]], "relaxed_in": "r²SCAN", "starting_structure": "a calculated one from the Open Quantum Materials Database"}, "ground_state": {"method": "r²SCAN", "program": "dft", "energy_above_hull_meV_per_atom": 93, "band_gap_eV": 0.06, "magnetic_order": "none"}, "notes_on_the_results": {"notes": ["The remaining notes are on the crystal's structure and ground state.", "The crystal lies 93 meV per atom above another structure of this formula, a measured one (COD 9006671) in space group Fm-3m."]}, "run_times": {"this_property": ["HSE06 single point (2 atoms, 432 k-points): 6 s on 16 vCPUs (AMD EPYC).", "HSE06 single point with band energies (2 atoms, 432 k-points, bands at 2 k-points): 8 s on 16 vCPUs (AMD EPYC).", "r²SCAN+SOC single point with band energies (2 atoms, 9×9×9 k-mesh, with a search for the band edges over many further k-points): 7 s on 4 vCPUs (AMD EPYC).", "HSE06+SOC single point (2 atoms, 432 k-points): 20 s on 16 vCPUs (AMD EPYC).", "HSE06+SOC single point with band energies (2 atoms, 432 k-points, bands at 2 k-points): 59 s on 16 vCPUs (AMD EPYC).", "Together these used 25 vCPU-minutes."]}}